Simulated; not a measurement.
{"formula": "Y2Ni3AlSi4", "space_group": "P-4m2", "property": "orbital make-up of the electronic states", "method": {"name": "r²SCAN, with Löwdin's projections of the states", "program": "our DFT code", "known_error": "In our tests on 61 crystals, our DFT code and VASP agreed within 0.05 eV on a centre and 1 point on a share nine times in ten, but another choice of orbitals often changes a share by 10 to 60% of itself, and typically moves a centre by 0.1 eV, or by 0.3 for an early metal's d and 0.7 for a metal's p."}, "notes": ["Our DFT code projects the states on free atoms' orbitals, made orthogonal by Löwdin's method, and our own script averages over energy, so counts and shares are approximate.", "A shell's centre is the mean energy of the middle 80% of its filled states, over all its element's atoms, and its marks are the means around their 10% and 90% points. Its count includes its share of the bonds, so a formally empty shell has one too.", "Energies are from the Fermi level, and states are counted down to −12 eV, or −17 for Y 4d, Al 3p and Si 3p. A shell may have gaps between its marks, so its centre is a mean and needn't be a level. Weight in a distant band can pull a mark far out, and the centre too.", "Densities of states are of both spins, and are converged to about 5%, except beside narrow peaks and in dips. Those at the Fermi level are averaged over about 0.1 eV, so beside a steep edge they take in its tail.", "The rest of the states lies in shells that aren't named, such as most elements' outer s, or in no orbital, as between the atoms. Most metals' empty p shells aren't projected on, so their neighbours' counts and shares take in part of that weight.", "The d shell of Y is wide enough to take in part of the neighbours' states, so its weight in the filled states and at the Fermi level can be too high."], "values": {"filled_shells": {"Y 4d": {"electrons_per_atom": 2.3, "centre_eV": -3.05, "lower_mark_eV": -8.1, "upper_mark_eV": -0.6}, "Ni 3d": {"electrons_per_atom": 8.9, "centre_eV": -2.52, "lower_mark_eV": -4.1, "upper_mark_eV": -1.2}, "Al 3p": {"electrons_per_atom": 2.3, "centre_eV": -4.73, "lower_mark_eV": -9.2, "upper_mark_eV": -1.3}, "Si 3p": {"electrons_per_atom": 3.0, "centre_eV": -3.83, "lower_mark_eV": -7.2, "upper_mark_eV": -1.1}}, "states_at_the_fermi_level_per_eV_per_atom": 0.31, "mean_states_per_eV_per_atom_in_ranges_from_the_fermi_level": {"−1.5 to 0 eV": 0.54, "−0.3 to 0 eV": 0.3, "0 to 0.3 eV": 0.3, "0 to 1.5 eV": 0.25}, "shares_at_the_fermi_level_percent": {"Ni 3d": 30, "Si 3p": 28, "Y 4d": 26, "Al 3p": 4, "the rest": 12}, "states_at_the_fermi_level_per_eV_per_atom_of_its_element": {"Y 4d": 0.4, "Ni 3d": 0.31, "Al 3p": 0.11, "Si 3p": 0.22}}, "structure": {"cell": {"a": 3.918, "c": 9.936}, "sites": [["Y", "2g", 0, 0.5, 0.261], ["Ni", "1a", 0, 0, 0], ["Ni", "2g", 0, 0.5, 0.6211], ["Al", "1b", 0.5, 0.5, 0], ["Si", "1c", 0.5, 0.5, 0.5], ["Si", "1d", 0, 0, 0.5], ["Si", "2g", 0, 0.5, 0.8506]], "relaxed_in": "r²SCAN", "starting_structure": "a calculated one from the Alexandria database"}, "ground_state": {"method": "r²SCAN", "program": "our DFT code", "energy_above_hull_meV_per_atom": 14, "magnetic_order": "none"}, "notes_on_the_results": {"notes": ["Within 1.5 eV of the Fermi level the density of states, per eV and atom and averaged over about 0.1 eV, is highest (1.00) at the lower end of that range. Within 1.5 eV of the Fermi level it is lowest (0.12) at +1.20 eV."]}, "run_times": {"this_property": ["Our DFT code, r²SCAN single point with density of states (10 atoms, 324 k-points, 2,023-point k-mesh for the density of states): 22 s on 16 vCPUs (AMD EPYC)."]}}